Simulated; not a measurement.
{"formula": "Tb3Fe5O12", "space_group": "Ia-3d", "property": "the elastic constants, and the bulk, shear and Young's moduli", "method": {"name": "small strains, starting from the crystal as relaxed in RPBE", "program": "our DFT code", "run_in": "RPBE", "as_run": ["Our DFT code strained the relaxed crystal, in RPBE."], "in_general": "The cell is strained slightly along each independent direction, its atoms are relaxed, and the elastic constants are read from the stresses, in the ground state's own method and magnetic order. The moduli are Hill's means for a dense polycrystal at 0 K. They say how a perfect crystal gives at first, and nothing of when it yields or breaks. Our DFT code, VASP or ABINIT gives the forces and stresses, and our own scripts fit the constants to them. Outside our DFT code they also relax the atoms, and they correct VASP's stress for its cutoff.", "caveats": ["Our PAW files hold the 4f electrons of Tb in the core, as those of a trivalent ion, so its 4f moments and levels are left out unless a method treats that shell by name."]}, "notes": ["Our DFT code strained the relaxed crystal, in RPBE."], "structure": {"cell": {"a": 12.582}, "sites": [["Tb", "24c", 0.125, 0, 0.25], ["Fe", "16a", 0, 0, 0], ["Fe", "24d", 0.375, 0, 0.25], ["O", "96h", 0.0273, 0.0554, 0.6507]], "relaxed_in": "RPBE", "starting_structure": "a measured one from the Crystallography Open Database"}, "values": {"bulk_modulus_in_GPa": 134, "shear_modulus_in_GPa": 63, "Young's_modulus_in_GPa": 164}, "notes_on_the_results": {"notes": ["Elastic constants in GPa (atoms relaxed under strains of about 1%): C₁₁ = 216, C₁₂ = 93.2, C₄₄ = 64.5.", "A polycrystal, by Hill's mean: bulk modulus 134 GPa, shear modulus 63.3 GPa, Young's modulus 164 GPa, Poisson's ratio 0.30."]}, "run_times": {"this_calculation": ["Our DFT code, RPBE relaxation in a fixed cell for the elastic constants, 3 runs (80 atoms, 4×4×4 k-mesh, spin-polarised): from 3.2 min (1 step) to 28 min (6 steps) on 16 vCPUs, summing to 46 min."]}}